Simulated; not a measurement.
{"formula": "ZnSn2F6", "space_group": "C2/m", "property": "relaxed structure and formation energy", "method": {"name": "r²SCAN+rVV10", "program": "dft", "known_error": "On layered crystals in our tests, it missed measured formation enthalpies by 0.08 eV per atom and volumes by 1.9% on average; but in 131 F-rich crystals, r²SCAN+rVV10, mostly without a U, made every volume smaller than the measured one, by 6% on average. Its competing phases and elements may have used any of our builds. Put on one zero, their energies agreed within 0.13 meV per atom in nine of ten, but about one magnetic run in fifty ended in another state."}, "notes": ["A learned potential took the relaxation's first steps, and DFT finished it. No distortion of lower symmetry was looked for, except any that an order of spins or orbitals brings, so the crystal may be unstable against one.", "The values with spin–orbit coupling rest on a further run, with no atom moved. All the others leave it out.", "The hull is built from a list of measured and predicted phases of these elements, in the same method. Most of those were relaxed by a learned potential and then loosely by DFT, which in a few left the potential's cell as it was.", "A label such as F1 counts that element's sites, in the structure's order.", "The formation energy is relative to hcp Zn, grey Sn and F₂ molecules.", "The gap of a halide in r²SCAN+rVV10 is typically 25 to 35% too narrow, by our tests."], "caution": "Some of these results are doubtful; see the notes after them.", "values": {"formation_energy_eV_per_atom": -2.399, "energy_above_hull_meV_per_atom": 104, "cohesive_energy_eV_per_atom": 3.95, "band_gap_eV": 3.79, "gap_is_direct": false, "least_direct_gap_eV": 3.82, "density_g_per_cm3": 5.37, "volume_Å3_per_atom": 14.31, "magnetic_order": "none", "formation_energy_with_spin_orbit_eV_per_atom": -2.391, "band_gap_with_spin_orbit_eV": 3.77, "least_direct_gap_with_spin_orbit_eV": 3.8, "dimensions_of_bonding": 2, "is_polar": false, "nearest_neighbours_Å": {"Zn–F": 2.0, "Sn–F": 2.18}, "neighbours": {"Zn": "6 F (2 at 2.00 and 4 at 2.10 Å) [ZnF₆ octahedron, angles 72 to 108°]", "Sn": "5 F (1 at 2.18, 2 at 2.28 and 2 at 2.40 Å)", "F1": "1 Zn at 2.00 Å and 2 Sn at 2.28 Å", "F2": "3 Sn (1 at 2.18 and 2 at 2.40 Å)", "F3": "2 Zn at 2.10 Å (108° apart)"}, "shortest_distances_of_other_pairs_Å": {"Zn–Zn": 3.39, "Sn–Sn": 3.39, "Zn–Sn": 3.55}, "lowest_mixture_of_other_formulas": [{"formula": "SnF2", "space_group": "Pbcn", "share_of_atoms": 0.667, "formation_energy_eV_per_atom": -2.446, "structure_is_from": "our own calculations"}, {"formula": "ZnF2", "space_group": "P4_2/mnm", "share_of_atoms": 0.333, "formation_energy_eV_per_atom": -2.619, "structure_is_from": "the Materials Project"}], "energy_above_that_mixture_meV_per_atom": 104}, "structure": {"cell": {"a": 9.542, "b": 3.394, "c": 8.16, "beta": 102.99}, "sites": [["Zn", "2a", 0, 0, 0], ["Sn", "4i", 0.2133, 0, 0.6952], ["F", "4i", 0.1254, 0, 0.2323], ["F", "4i", 0.3522, 0, 0.5163], ["F", "4i", 0.3814, 0, 0.0386]], "relaxed_in": "r²SCAN+rVV10", "before_relaxation": {"source": "a calculated one from the Alexandria database", "space_group": "C2/m", "cell": {"a": 10.487, "b": 3.479, "c": 7.996, "beta": 97.97}, "sites": [["Zn", "2a", 0, 0, 0], ["Sn", "4i", 0.2416, 0, 0.7128], ["F", "4i", 0.1046, 0, 0.2339], ["F", "4i", 0.3416, 0, 0.4819], ["F", "4i", 0.3885, 0, 0.0497]]}}, "notes_on_the_results": {"notes": ["Through its 6 F, Zn shares edges with 2 Zn, and corners with 4 Sn. Through its 5 F, Sn shares edges with 4 Sn, and corners with 2 Zn.", "The strongest bonds, judged by their lengths, form layers, and the shortest contact between those is F–F at 2.89 Å.", "Another structure of this formula, one from Alexandria in space group P2_1/c, lies 67 meV per atom below the crystal. That structure has a formation energy of −2.466 eV per atom and 16.8 Å³ per atom, and is listed with 18 atoms in its primitive cell. On its own mesh of k-points, that structure's gap is 4.3 eV in r²SCAN+rVV10.", "The SnF₂ in the mixture lies 5 meV per atom below a measured form, which is in space group C2/c (COD 1523455).", "No moments survive from a start with parallel spins.", "The band gap is indirect, from a point near k = (1, 0.3, 0) to the zone-boundary point k = (1, 0, 0). The least direct gap lies at the zone-boundary point k = (1, 0, 0). Here k is in the reciprocal axes of the conventional cell."]}, "run_times": {"relaxation_and_ground_state": ["The learned potential PET-MAD, first guess at the structure, which DFT may not use (9 atoms): 12 s on 4 vCPUs (AMD EPYC).", "r²SCAN+rVV10 single point, 2 runs (9 atoms): 8 s (48 k-points) and 14 s (80 k-points, spin-polarised) on 4 vCPUs (AMD EPYC).", "r²SCAN+rVV10 relaxation, 3 runs (9 atoms): from 5 s (80 k-points, 2 steps) to 12 s (80 k-points, 12 steps) on 16 vCPUs (AMD EPYC), summing to 26 s.", "r²SCAN+rVV10 single point with band energies (9 atoms, 80 k-points, bands at 133 k-points): 6 s on 16 vCPUs (AMD EPYC).", "r²SCAN+rVV10 single point with band energies (9 atoms, 80 k-points, bands at 15 k-points): 7 s on 4 vCPUs (AMD EPYC).", "r²SCAN+rVV10+SOC single point with band energies (9 atoms, 48 k-points, bands at 12 k-points): 5 s on 16 vCPUs (AMD EPYC).", "Together these used 13 vCPU-minutes."]}}